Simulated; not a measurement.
{"formula": "NaTlO2", "space_group": "R-3m", "property": "band gap", "method": {"name": "HSE06, without phonons or spin–orbit coupling, but for the values that name the coupling", "program": "dft", "known_error": "In our tests on 150 semiconductors to which it gave 1 to 4 eV, HSE06 missed the measured gap by 0.3 eV on average, and was up to about 1 eV too narrow in ionic ones."}, "notes": ["The change that spin–orbit coupling makes to the gap is from HSE06 made self-consistent with it.", "Coordinates of k are in the reciprocal axes of the conventional cell."], "values": {"band_gap_eV": 1.84, "gap_type": "indirect", "valence_top_at": "zone-boundary point k = (0, 0, 1.5)", "conduction_bottom_at": "Γ", "least_direct_gap_eV": 1.94, "least_direct_gap_at": "Γ", "band_gap_with_spin_orbit_eV": 1.8, "least_direct_gap_with_spin_orbit_eV": 1.9}, "structure": {"cell": {"a": 3.366, "c": 16.42}, "sites": [["Na", "3a", 0, 0, 0], ["Tl", "3b", 0, 0, 0.5], ["O", "6c", 0, 0, 0.242]], "relaxed_in": "r²SCAN", "starting_structure": "a calculated one from the Materials Project"}, "ground_state": {"method": "r²SCAN", "program": "dft", "energy_above_hull_meV_per_atom": 0, "band_gap_eV": 1.05, "band_gap_with_spin_orbit_eV": 1.0, "magnetic_order": "none"}, "run_times": {"this_property": ["HSE06 single point (4 atoms, 256 k-points): 4 s on 16 vCPUs (AMD EPYC).", "HSE06 single point with band energies (4 atoms, 64 k-points, bands at 1 k-point): 4 s on 16 vCPUs (AMD EPYC).", "HSE06+SOC single point with band energies (4 atoms, 64 k-points, bands at 1 k-point): 22 s on 16 vCPUs (Intel Xeon).", "Together these used 8.0 vCPU-minutes."]}}